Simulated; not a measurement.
{"step": "Al(Me-amd)(C2H5)* → Al(C2H5)* + Me-amd*", "abbreviations": {"Me-amd": "N,N'-dimethylacetamidinate, C4H9N2"}, "face": "RuAl(110)", "about": "Part of a network of reactions for the thermal atomic layer deposition of RuAl on itself. The slab was cut from the crystal at rev-vdW-DF2's lattice (a = 2.993 Å), and is 6.3 Å thick, with its lowest 50% of atoms held and Al and Ru outermost. In rev-vdW-DF2 its surface energy is 42% above that of the lowest face that was tried, (100), at chemical potentials midway between those of the film's equilibria with its two neighbouring solids. In rev-vdW-DF2's tests of this slab with Cl, CO and an adatom, a finer k-mesh than the energies' moved an energy of adsorption by up to 0.007 eV (0.4%), a wider cell (where the site was the same) by 0.01 eV (0.6%), and more held layers by 0.05 eV (2.7%), where the percentages are of those energies' mean size. The clean slab has no moment in rev-vdW-DF2, but r²SCAN+rVV10 has a magnetic state that is 1 meV an atom lower, which isn't used.", "method": "Plane-wave PAW DFT in our DFT code. rev-vdW-DF2 made the structures and vibrations, from starts that learned potentials proposed, and r²SCAN+rVV10, optB88-vdW and RPBE are single points on those structures. optB88-vdW is close kin to rev-vdW-DF2, so their agreement shows little, and RPBE has no dispersion, so it binds large fragments too weakly. A star marks what is adsorbed. Each fragment is alone in its cell on a clean face, where a film that grows is crowded and rough. Energies are electronic, with no zero-point energy unless they say so. The slab is Al32Ru32, with its lowest 32 atoms held, in a cell of 1.01 nm² by 25 Å, with a dipole correction. Its k-mesh is 2×2 shifted for structures and 3×3 for energies, which are extrapolated from a Gaussian smearing of 0.2 eV. Each energy had a search for lower electronic states. rev-vdW-DF2's also tested for a magnet, and the other methods have spin only where it found one. Wavenumbers are with the slab held still, so by the reduced mass the stretch of a bond to one of its atoms is too low, by up to about half where that atom is much the lighter. Reactants and products are each at their lowest found, and apart, from runs that aren't among those timed here. Atoms count as bonded within 1.22 times the sum of their covalent radii plus 0.1 Å, and hollows of different stacking aren't told apart.", "search": "The learned potential PET-MAD began 32 scans, and refined the lowest, which it also tried at 24 other places. Another learned potential climbed from 32 copies of the lowest tops. DFT tried 5 of the lowest paths, and a lower one may exist. Moves between sites and conformers are taken to be faster than the step. One calculator jumped between all these structures, which is the likely cause of any warning on its trajectory's energy.", "known_errors": ["Against 15 barriers of small molecules on Ru, Rh, Ir and NiAl, derived from measurements (three are those of functionals that match molecular beams, one of them RPBE), the mean absolute error was 0.41 eV (46% of the mean size) in rev-vdW-DF2, 0.50 (55%) in r²SCAN+rVV10, 0.35 (39%) in optB88-vdW and 0.16 (18%) in RPBE. On average rev-vdW-DF2 put the 7 from the gas 0.56 eV (77%) too low, the 5 splittings on the surface 0.29 eV (31%) too low and the 3 recombinations 0.28 eV (22%) too high. In rev-vdW-DF2, 29 differences between them of over 0.2 eV (0.87 on average) were 58% off, and 86% had the right sign. So rev-vdW-DF2 missed our pass mark (0.2 eV and 25%, with differences under 50% off and 85% right in sign). RPBE met it. Trends between faces are barely tested. No measured case had a halogen, a precursor or a large ligand, or was on Mo or a silicide.", "In all 26 whole reactions that were checked against tabulated enthalpies (of metal halides, carbonyls and RuO₄), all four methods put the way from the gaseous precursor to the film too far uphill, by a mean 1.6 to 1.9 eV a molecule (47% to 57% of the mean size). Their spread doesn't show this error, and how it's shared among the steps is unknown.", "A random 162 steps were searched again on PET-MAD alone, about three times as hard and from another seed. In rev-vdW-DF2 its top was over 0.1 eV lower (about 14% of a typical barrier) in 24, and that much higher in 11. Only 10 of the lower ones were converged saddles that lead to the products, and those were at most 0.5 eV lower.", "As a test of the program alone, VASP made r²SCAN+rVV10 single points on the same structures for 1099 steps of smaller fragments without spin. Its barriers differed from our DFT code's by a mean 0.004 eV (0.6% of their mean size), and by at most 0.03."], "outcome": "The top is a saddle that was converged on DFT's forces, with a negative curvature along its mode. DFT relaxations from its two sides gave the structures before and after it. Those could stop at 0.05 eV/Å, so either may be a shelf and no true minimum.", "top_above_the_reactants_eV": {"optB88-vdW": 0.42, "RPBE": 0.64}, "reaction_energy_eV": {"rev-vdW-DF2": -0.02, "r²SCAN+rVV10": 0.02, "optB88-vdW": 0.09, "RPBE": -0.21, "range": "0.30 eV, of values near zero (0.11 eV without RPBE)", "signs": "differ, but only by RPBE's"}, "rates": {"about": "By transition-state theory, at kT/h over the highest in free energy of the top and the two sides, with no tunnelling, diffusion or count of equivalent paths. Where two fragments meet, a constant is per site, and is to be multiplied by both coverages. The adsorbate's atoms vibrate harmonically on a rigid slab, with imaginary modes and those under 50 cm⁻¹ raised to that, which understates the entropy of what is loosely bound.", "°C": [200, 300, 400], "forward": {"rev-vdW-DF2_zero_point_change_to_the_top_eV": 0.01, "rev-vdW-DF2_prefactor_over_the_top_at_300_°C_per_s": "1.4e+11", "log10_rate_constant_per_s": {"rev-vdW-DF2": [7.7, 8.3, 8.7], "r²SCAN+rVV10": [7.7, 8.3, 8.7], "optB88-vdW": [6.6, 7.4, 8.0], "RPBE": [4.2, 5.4, 6.2], "range": [3.5, 2.9, 2.5], "range_without_RPBE": [1.1, 0.9, 0.7]}}, "backward": {"rev-vdW-DF2_zero_point_change_to_the_top_eV": -0.03, "rev-vdW-DF2_prefactor_over_the_top_at_300_°C_per_s": "1.4e+11", "log10_rate_constant_per_s": {"rev-vdW-DF2": [7.8, 8.4, 8.8], "r²SCAN+rVV10": [8.2, 8.7, 9.1], "optB88-vdW": [8.0, 8.5, 8.9], "RPBE": [2.3, 3.8, 4.9], "range": [5.9, 4.9, 4.2], "range_without_RPBE": [0.4, 0.3, 0.3]}}}, "in_rev-vdW-DF2": {"apart": {"Al(Me-amd)(C2H5)*": "Al to 2 Al and 2 Ru; N to 1 Ru", "Al(C2H5)*": "Al to 2 Al and 2 Ru", "Me-amd*": "N to 1 Ru (×2)"}, "along_the_path": {"before": {"eV_against_the_top_on_the_structures_mesh": -0.23, "parting_Al1–N19_Å": 2.03, "bonded": "Al to 2 Al and 1 Ru; N to 1 Al and 1 Ru; C to 1 Ru; N to 1 Ru"}, "top": {"eV_against_the_top_on_the_structures_mesh": 0.0, "parting_Al1–N19_Å": 2.51, "bonded": "Al to 1 Al and 2 Ru; N to 1 Al and 1 Ru (×2); C to 1 Ru"}, "after": {"eV_against_the_top_on_the_structures_mesh": -0.26, "parting_Al1–N19_Å": 3.4, "bonded": "Al to 2 Al and 2 Ru; N to 1 Al and 1 Ru (×2); C to 1 Ru"}}, "at_the_top": {"bonds_to_the_slab_Å": {"Al1–Ru(s)": [2.39, 2.85], "Al1–Al(s)": [2.64], "N13–Al(s)": [1.94], "N13–Ru(s)": [2.21], "C14–Ru(s)": [2.12], "N19–Ru(s)": [2.23], "N19–Al(s)": [2.4]}, "own_bonds_Å": {"Al1–C2": 1.98, "C2–C5": 1.54, "C9–N13": 1.48, "N13–C14": 1.44, "C14–C15": 1.52, "C14–N19": 1.42, "N19–C20": 1.48}, "bader_charge_e": -0.21, "bader_charges_e": {"Al1": 1.69, "C2": -0.66, "C5": 0.03, "C9": 0.3, "N13": -1.26, "C14": 0.57, "C15": 0.02, "N19": -1.18, "C20": 0.29}, "work_function_eV": {"clean": 4.91, "with_it": 3.98}, "d_band_centre_of_the_bonded_atoms_when_clean_eV": -0.83, "largest_move_of_a_slab_atom_Å": 0.2, "wavenumbers_cm-1": "85i 18i 63 72 102 122 126 147 158 205 216 224 233 251 273 280 283 286 323 373 378 504 536 575 603 617 729 888 894 927 976 991 1002 1026 1071 1075 1088 1120 1153 1183 1211 1220 1344 1362 1380 1385 1391 1409 1413 1423 1426 1435 1443 1451 1452 2881 2889 2908 2917 2919 2944 2946 2961 2972 2975 2985 2992 3001 3044", "structure_Å": "Al1 0.00 0.00 1.98; C2 0.06 -0.41 3.92; H3 -0.97 -0.52 4.30; H4 0.49 0.46 4.45; C5 0.87 -1.68 4.20; H6 1.90 -1.60 3.82; H7 0.41 -2.56 3.73; H8 0.95 -1.89 5.28; C9 0.59 3.93 2.76; H10 1.62 4.04 2.38; H11 0.31 4.86 3.28; H12 0.58 3.09 3.48; N13 -0.31 3.64 1.62; C14 -1.61 3.14 2.00; C15 -2.29 3.91 3.12; H16 -1.92 3.58 4.11; H17 -3.38 3.81 3.11; H18 -2.06 4.98 3.01; N19 -1.81 1.74 1.91; C20 -2.88 1.19 2.78; H21 -3.11 0.17 2.44; H22 -2.53 1.14 3.82; H23 -3.81 1.78 2.74; Al(s) -1.56 0.45 -0.10; Ru(s) 1.14 0.36 -0.08; Ru(s) -0.72 -1.98 0.06; Al(s) 0.33 2.73 0.04; Ru(s) -0.66 5.22 0.11; Ru(s) -2.53 2.85 0.12"}}, "run_times": ["a search for a fragment's poses with the learned potential PET-MAD (87 atoms): 721 s on 16 vCPUs (AMD EPYC).", "a search for a step's saddles with the learned potential PET-MAD (87 atoms): 1,205 s on 16 vCPUs (Intel Xeon).", "rev-vdW-DF2 search for a saddle and its ends in our DFT code, with the learned potential PET-MAD choosing the steps, 2 runs (87 atoms): 428 to 1,860 s each on 16 vCPUs (Intel Xeon).", "rev-vdW-DF2 relaxation of a slab in our DFT code (64 atoms): 22 s on 16 vCPUs (AMD EPYC).", "rev-vdW-DF2 single point on a slab in our DFT code, with a search for lower electronic states, 3 runs (64 to 87 atoms): 15 to 615 s each on 16 vCPUs (AMD EPYC, Intel Xeon).", "r²SCAN+rVV10 single point on a slab in our DFT code, with a search for lower electronic states, 2 runs (64 to 87 atoms): 93 to 202 s each on 16 vCPUs (AMD EPYC, Intel Xeon).", "optB88-vdW single point on a slab in our DFT code, with a search for lower electronic states, 2 runs (64 to 87 atoms): 29 to 77 s each on 16 vCPUs (AMD EPYC, Intel Xeon).", "RPBE single point on a slab in our DFT code, with a search for lower electronic states, 2 runs (64 to 87 atoms): 24 to 39 s each on 16 vCPUs (AMD EPYC, Intel Xeon).", "searches for saddles and their ends with a learned potential, and not DFT (87 atoms): 19 s on one shared H100.", "rev-vdW-DF2 force constants of an adsorbate by finite differences in our DFT code, 4 runs (87 atoms): 395 to 1,221 s each on 16 vCPUs (AMD EPYC, Intel Xeon)."]}